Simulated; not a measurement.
{"material": "amorphous Si₅₀B₂₆Al₂₄ oxide", "nominal_atomic_percent": {"Al": 8.73, "B": 9.45, "O": 63.64, "Si": 18.18}, "how_its_cells_were_made": "The learned potential PET-MAD-S 1.6 cooled 6 melts of about 99 atoms (starting temperature 3900 to 4500 K) at 110 to 120 K/ps, with its pressure corrected to DFT's, to 45% of their starting temperature, and then to 300 K in a few ps. VASP, in r²SCAN+rVV10 without spin, then relaxed each glass's atoms and volume at 0 K. Springs kept the hot anions from pairing. So fast a quench leaves more disorder than a real glass has, and the composition may really crystallise or unmix.", "caution": "Some of these results are doubtful; see the notes after them.", "cells": 6, "density": {"method": "The volume that VASP's r²SCAN+rVV10 gave after the learned potential's quench.", "known_error": "It was 4% from the measured density (root mean square) in 45 oxide glasses and dense films.", "g_per_cm3": 2.3}, "thermal_conductivity": {"method": "Calculated by the harmonic theory of Allen and Feldman, in r²SCAN+rVV10 without spin, by our plane-wave PAW DFT code. That relaxed each cell's atoms again at its volume, to 0.003 eV/Å, and found its force constants by perturbation theory, at 500 eV and Γ. They were interpolated to 4×4×4 wavevectors, with the long-ranged forces of the Born charges. A mode's diffusivity sums its couplings to the others by the heat flux, and we gave that sum's delta function a Gaussian's standard deviation of 1.6 meV, which is four spacings of the lower half of the modes. The modes have Bose–Einstein statistics, and the structure is frozen at every temperature. Anharmonicity, the long free paths of sound waves, any electrons' heat and a film's interfaces are left out.", "known_error": "It usually reads low, and it failed its check on films. For about 55 bulk oxide glasses at room temperature, it gave a median 0.8 of the measured value, and 0.65 to 1.1 for eight in ten. About a quarter of those were measured as diffusivities, which we multiplied by our own heat capacities. For 19 oxide and nitride films the median was 0.8 too, but that range was 0.5 to 1.6, and it predicted the changes between one laboratory's films no better than assuming none. In–Zn and In–Ga–Zn oxides read 0.45 to 0.75, and no oxide of Hf or Zr could be checked. Other temperatures are nearly unchecked, and the cold values can be much lower still, as Si₃N₄'s was at 100 K.", "numerical_tests": "In tests on three to fourteen oxide cells each, other k-points, a higher cutoff or HSE06 moved the value at 300 K by under 2%. Twice the atoms moved Al₂O₃'s by 2%, and SiO₂'s by −1 ± 8%. VASP's force constants, with our own sum, agreed within 3% in two cells.", "at_300_k_w_per_m_k": 0.829, "its_standard_error_over_the_cells": 0.009, "by_cell_at_300_k_w_per_m_k": {"1": 0.852, "2": 0.848, "3": 0.821, "4": 0.842, "5": 0.799, "6": 0.81}, "thermal_diffusivity_at_300_k_mm2_per_s": 0.464, "by_temperature_w_per_m_k": {"100 K": 0.405, "150 K": 0.566, "200 K": 0.681, "250 K": 0.765, "300 K": 0.829, "400 K": 0.916, "500 K": 0.971, "600 K": 1.01}}, "minimum_thermal_conductivity": {"method": "Cahill and Pohl's formula, for comparison, with the speeds of sound from Voigt's averages of VASP's r²SCAN+rVV10 elastic constants. For those a learned potential proposed how the ions follow a strain.", "known_error": "For about 75 oxides and nitrides, the value at 300 K was a median 1.0 times the measured one, and 0.7 to 1.6 for eight in ten. Such cells' Young's moduli average about a fifth under the measured ones, so the speeds are probably a tenth low.", "longitudinal_and_transverse_speeds_km_per_s": [5.75, 3.4], "at_300_k_w_per_m_k": 1.1, "at_high_temperature_w_per_m_k": 1.2}, "thermodynamics": {"method": "Our harmonic sums over the same r²SCAN+rVV10 modes of our DFT code, at constant volume.", "known_error": "They weren't checked against measurements. They leave out anharmonicity, expansion, the glass transition and the configurational entropy.", "heat_capacity_j_per_g_k": {"100 K": 0.278, "150 K": 0.434, "200 K": 0.568, "250 K": 0.683, "300 K": 0.779, "400 K": 0.927, "500 K": 1.03, "600 K": 1.1}, "vibrational_entropy_at_300_k_j_per_k_and_mole_of_atoms": 13.8, "zero_point_energy_mev_per_atom": 108.0}, "vibrations": {"method": "Our sums over the same harmonic r²SCAN+rVV10 modes and Allen–Feldman diffusivities of our DFT code, with the cells pooled. A participation ratio is 1 where all atoms share a mode's energy equally.", "known_error": "They weren't checked against measurements. In four cells of various glasses, VASP's wavenumbers agreed within about 5 cm⁻¹ (root mean square). So small a cell describes the lowest band poorly, and overstates a localised mode's participation ratio.", "columns": ["per cent of the modes", "their mean diffusivity in mm²/s", "per cent of the conductivity at 300 K", "their mean participation ratio at Γ", "per cent of the infrared intensity at Γ, by the Born charges of every cell"], "by_wavenumber_per_cm": {"0 to 100": [5.9, 0.818, 17.6, 0.45, 0.1], "100 to 200": [11.7, 0.641, 26.6, 0.45, 0.4], "200 to 300": [11.4, 0.553, 20.8, 0.45, 1.5], "300 to 400": [11.9, 0.423, 14.8, 0.44, 3.6], "400 to 500": [10.3, 0.305, 8.1, 0.42, 7.3], "500 to 600": [6.7, 0.262, 3.8, 0.37, 4.6], "600 to 700": [7.4, 0.272, 3.5, 0.28, 5.6], "700 to 800": [7.1, 0.247, 2.5, 0.29, 6.8], "800 to 900": [5.7, 0.151, 1.0, 0.2, 6.4], "900 to 1000": [2.9, 0.065, 0.2, 0.1, 5.7], "1000 to 1100": [6.2, 0.137, 0.5, 0.14, 20.6], "1100 to 1200": [5.9, 0.209, 0.6, 0.16, 14.0], "1200 to 1300": [2.5, 0.167, 0.1, 0.09, 6.8], "1300 to 1400": [1.5, 0.128, 0.0, 0.07, 4.8], "1400 to 1500": [1.6, 0.138, 0.0, 0.06, 6.8], "1500 to 1600": [1.1, 0.096, 0.0, 0.04, 4.5], "2000 to 2100": [0.1, 0.02, 0.0, 0.02, 0.3]}}, "dielectric_response": {"method": "Perturbation theory in r²SCAN+rVV10 by our DFT code, on a shifted 2×2×2 mesh, with the ions' part from the harmonic modes at Γ. One soft mode can dominate that part in a cell, so these are medians over every cell.", "known_error": "These weren't themselves checked against measurements. In 356 oxide cells both constants were a median 2% above those of a method in VASP, whose static constant erred by about 25% against measured oxides. That one was 1.6 to 1.8 times too high for five of nine films with much La or Zr, and only 0.4 to 0.6 of the four highest measured constants, those of Nb₂O₅, SrTa₂O₆, LaLuO₃ and a bismuth borate.", "electronic_dielectric_constant": 2.24, "static_dielectric_constant": 4.43, "mean_born_charges_e": {"Al": 2.72, "B": 2.17, "O": -1.61, "Si": 3.21}}, "notes_on_the_results": {"caution": ["In these cells, as last relaxed in r²SCAN+rVV10 by our DFT code, boron has only two neighbours within 2 Å at 1 of 56 sites. The learned potential's fast quench often leaves such atoms, which a real glass needn't have. In r²SCAN+rVV10, cells with them typically have a harmonic mode at 1,800 to 2,100 cm⁻¹, which cells without them lack."]}, "run_times": ["r²SCAN+rVV10 relaxation, perturbation theory with a field and Allen–Feldman sums in our DFT code, 6 runs (99 atoms): 343 to 422 s each on 16 vCPUs (AMD EPYC)."]}